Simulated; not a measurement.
{"subject": "Diffusion of C in place of Si, with one Si vacancy, along the coincidence interface of Si-terminated NiSi2(111) with Ti-terminated TiN(111)", "series": ["Vacancies, alone or with a guest, diffusing along the coincidence interface of Si-terminated NiSi2(111) with Ti-terminated TiN(111), in which the moving element changes", "Diffusion of C in place of Si, with one Si vacancy, along interfaces of NiSi2 (fluorite), in which the liner or cap changes"], "method": "Plane-wave PAW r²SCAN, at a cutoff of 510 eV, with no spin–orbit coupling, zero-point energy, tunnelling or entropy. The periodic cell has 189 sites and one defect, 10.1 Å from its images. Its size is fixed, as are the atoms at its second interface, 16.0 Å away through the NiSi2 and 9.5 Å on the other side. The perfect crystal's cell has 96 sites, and meshes that are about as dense. A learned potential proposed the defect's forms and the hops between them, some of several atoms at once, from 4.5 Å into the NiSi2, where heights are negative, to 1.0 Å beyond the interface. The guest wasn't tried on the sites of the TiN or inside that, where it may lie lower. An optimiser of ours then relaxed on r²SCAN's forces the forms that might be lowest, and the forms and saddles of the lowest routes, aiming at 0.03 eV/Å, on 4 k-points and with a Gaussian smearing of 0.25 eV. Those runs had no spin. It passed by those of the host's hops that the potential, corrected by the case's DFT results, put about 0.3 eV or more under their route's top. For some lesser hop it found only a path that stays under the route's top, and no saddle. Hops in which atoms pass from site to site in a ring round the cell, or that take an antisite about half its width from the rest of the defect, were left out. Each relaxed hop was traced from end to end, in steps that move no atom by more than about 1 Å, so a short one may have no points but its ends and its top. No frequencies were calculated. Each energy is a single point on 27 k-points, with a search for lower electronic states, extrapolated from a smearing of 0.15 eV. There the program solves a few k-points and interpolates to the rest, and the search's trials take a coarser mesh. The other methods are such single points on r²SCAN's deciding structures, on 27 k-points, scaled to their own volume of NiSi2: PBEsol (480 eV, lengths × 1.0007) and RPBE (480 eV, lengths × 1.0174). Lengths, charges and moments are r²SCAN's. A route is a chain of hops that carries C on without end, at least partly along the named direction, and its migration barrier is its highest point over that defect's lowest form. A guest and its vacancy or extra atom travel together, within about half the cell's width, so routes on which they part are left out. Of the host's atoms only Si was sent from site to site, so forms and routes with antisites weren't sought, though any that turned up count. They could raise or lower the barrier. Each migration barrier counts from the lowest state in its own cell, so where the interface binds the mover it can have a higher one than the crystal and still carry more.", "known_errors": "In random cases without a gap, a second search, twice as hard and on another potential, changed the easiest direction's value by 0.03 eV on average (2% of the mean value), and by over 0.1 eV in 4 of 32, and the other direction's by 0.02 eV on average (1% of the mean value), and by over 0.1 eV in 3 of 32. In tests, mostly of metals' grain boundaries, a new search in a cell of about twice the area changed the easiest direction's value by 0.15 eV on average (8% of the mean value), and by over 0.1 eV in 7 of 12, and the other direction's by 0.13 eV on average (6% of the mean value), and by over 0.1 eV in 3 of 11. One ordered boundary or interface at 0 K isn't a real one, which is more disordered and has many routes. ", "lab_check": "This sort missed its lab check, of activation energies along wires' interfaces. Differences between liners or caps were off by 0.39 eV, or 128% of their measured size. Real liners and caps are often amorphous, and ours are crystals.", "clean_interface": {"method": "r²SCAN", "surface_cells_of_wire_and_partner": [7, 12], "angle_between_their_shortest_lattice_vectors_deg": 10.9, "wire_strain_percent": 0, "partner_principal_strains_percent": [-2.8, -2.8], "wire_thickness_A": 16.0, "partner_thickness_A": 9.5, "wire_atoms_in_a_full_layer": 21, "wire_atoms_added_at_the_interface": 0, "wires_outer_layers": [{"atoms": 21, "spacing_from_the_partners_first_layer_A": 2.79}], "pairs_across_the_interface": {"Ni-N": {"shortest_A": 3.99}, "Ni-Ti": {"shortest_A": 2.99, "within_3.41_A": {"pairs_per_nm2": 13.7, "mean_A": 3.09}}, "Si-N": {"shortest_A": 3.36}, "Si-Ti": {"shortest_A": 2.43, "within_3.25_A": {"pairs_per_nm2": 27.3, "mean_A": 2.75}}}, "a_layer_of_the_wire": "It has 3 planes, over which its values are means. The outermost plane is 2.09 Å from the partner's first layer.", "work_of_separation_J_m2": 3.46, "work_of_adhesion_against_a_perfect_face_J_m2": 3.46, "work_of_parting_one_layer_within_the_wire_J_m2": 2.17, "found_by": "learned potentials' searches over translations and the number of the wire's formula units, with the lowest forms relaxed in r²SCAN. The orientation and termination were chosen, and the interface was kept sharp."}, "doubts": ["Some of these results are doubtful; see the notes after them."], "in_the_perfect_crystal": [{"defect": "C in place of Si, with one Si vacancy", "searched": {"PET-MAD": {"starts": 109, "forms": 60, "paths": 369}, "r²SCAN": {"forms": 18, "paths": 11, "further_tops_looked_at": 23}}, "forms": [{"form": "A", "C": {"neighbours_A": {"Si": [1.87, 1.96, 1.99, 2.1], "Ni": [2.08]}, "next_atom_beyond_those_A": 2.86, "Voronoi_volume_A3": 10.6, "from_the_nearest_Si_site_A": 1.65, "Bader_charge_e": -2.45}, "antisites": ["Ni on Si, 3.8 Å from the empty site"], "atoms_between_sites": ["C"], "element_of_the_empty_site": "Si", "emptiest_Si_site_before_it_was_emptied": {"neighbours_A": {"Ni": [2.33, 2.33, 2.33, 2.33], "Si": [2.69, 2.69, 2.69, 2.69, 2.69, 2.69]}, "next_atom_beyond_those_A": 3.81, "Voronoi_volume_A3": 14.0}, "nearest_atom_to_that_site_now_A": 0.54, "C_to_that_A": 2.58, "host_atoms_well_off_their_sites": 1, "over_the_lowest_form_eV": {"r²SCAN": 0.0}}, {"form": "B", "C": {"neighbours_A": {"Si": [1.82, 1.93, 1.96], "Ni": [1.98]}, "next_atom_beyond_those_A": 2.73, "Voronoi_volume_A3": 10.3, "from_the_nearest_Si_site_A": 1.43, "Bader_charge_e": -2.29}, "antisites": ["Ni on Si, 4.7 Å from the empty site"], "atoms_between_sites": ["C"], "element_of_the_empty_site": "Si", "emptiest_Si_site_before_it_was_emptied": {"neighbours_A": {"Ni": [2.33, 2.33, 2.33, 2.33], "Si": [2.69, 2.69, 2.69, 2.69, 2.69, 2.69]}, "next_atom_beyond_those_A": 3.81, "Voronoi_volume_A3": 14.0}, "nearest_atom_to_that_site_now_A": 2.41, "C_to_that_A": 4.09, "host_atoms_well_off_their_sites": 1, "over_the_lowest_form_eV": {"r²SCAN": 0.52}}, {"form": "C", "C": {"neighbours_A": {"Si": [1.82, 1.84, 1.85], "Ni": [1.85]}, "next_atom_beyond_those_A": 2.94, "Voronoi_volume_A3": 11.1, "from_the_nearest_Si_site_A": 1.48, "Bader_charge_e": -2.43}, "emptiest_Si_site_before_it_was_emptied": {"neighbours_A": {"Ni": [2.33, 2.33, 2.33, 2.33], "Si": [2.69, 2.69, 2.69, 2.69, 2.69, 2.69]}, "next_atom_beyond_those_A": 3.81, "Voronoi_volume_A3": 14.0}, "nearest_atom_to_that_site_now_A": 2.33, "C_to_that_A": 2.33, "over_the_lowest_form_eV": {"r²SCAN": 0.99}}], "main_hops": [{"hop": 1, "between_forms": ["B", "A"], "atoms_that_move_A": [["Si", 2.58]], "Si_at_the_top": {"neighbours_A": {"Ni": [2.12, 2.12]}, "next_atom_beyond_those_A": 2.83, "Voronoi_volume_A3": 17.7, "Bader_charge_e": 0.71}, "top_over_its_two_ends_eV": {"r²SCAN": [0.89, 1.41]}, "top_over_the_lowest_form_eV": {"r²SCAN": 1.41}}, {"hop": 2, "between_forms": ["B", "C"], "atoms_that_move_A": [["Ni", 2.12], ["C", 1.25]], "C_at_the_top": {"neighbours_A": {"Ni": [1.79], "Si": [1.79, 1.88]}, "next_atom_beyond_those_A": 2.29, "Voronoi_volume_A3": 11.1, "Bader_charge_e": -1.98}, "top_over_its_two_ends_eV": {"r²SCAN": [0.91, 0.44]}, "top_over_the_lowest_form_eV": {"r²SCAN": 1.43}}], "lowest_route_in_any_direction": {"hops_in_a_repeat": 25, "repeat_A": 5.39, "highest_hop": 2, "migration_barrier_eV": {"r²SCAN": 1.43, "PBEsol": 1.55, "RPBE": 1.28}}}], "at_the_interface": [{"defect": "C in place of Si, with one Si vacancy", "searched": {"PET-MAD": {"starts": 542, "forms": 440, "paths": 604}, "r²SCAN": {"forms": 41, "paths": 25, "further_tops_looked_at": 24}}, "forms": [{"form": "A", "C": {"height_A": -0.35, "neighbours_A": {"Ni": [1.97, 1.97], "Ti": [2.05, 2.14, 2.15], "Si": [2.44]}, "next_atom_beyond_those_A": 2.88, "Voronoi_volume_A3": 10.0, "from_the_nearest_Si_site_A": 1.17, "Bader_charge_e": -1.44}, "emptiest_Si_site_before_it_was_emptied": {"height_A": -2.66, "neighbours_A": {"Ni": [2.26, 2.32, 2.32, 2.42], "Si": [2.48, 2.59, 2.67, 2.74, 2.74, 2.74]}, "next_atom_beyond_those_A": 3.74, "Voronoi_volume_A3": 13.6}, "nearest_atom_to_that_site_now_A": 1.82, "C_to_that_A": 4.53, "host_atoms_well_off_their_sites": 1, "over_the_lowest_form_eV": {"r²SCAN": 0.0}}, {"form": "B", "C": {"height_A": -0.31, "neighbours_A": {"Ni": [1.92, 1.97], "Ti": [2.01, 2.12, 2.16]}, "next_atom_beyond_those_A": 2.54, "Voronoi_volume_A3": 9.8, "from_the_nearest_Si_site_A": 1.16, "Bader_charge_e": -1.44}, "emptiest_Si_site_before_it_was_emptied": {"height_A": -2.66, "neighbours_A": {"Ni": [2.26, 2.32, 2.32, 2.42], "Si": [2.48, 2.59, 2.67, 2.74, 2.74, 2.74]}, "next_atom_beyond_those_A": 3.74, "Voronoi_volume_A3": 13.6}, "nearest_atom_to_that_site_now_A": 1.88, "C_to_that_A": 4.53, "host_atoms_well_off_their_sites": 2, "over_the_lowest_form_eV": {"r²SCAN": 0.04}}, {"form": "C", "C": {"height_A": -0.5, "neighbours_A": {"Si": [2.02], "Ni": [2.08, 2.18], "Ti": [2.12, 2.19, 2.25]}, "next_atom_beyond_those_A": 2.99, "Voronoi_volume_A3": 10.8, "from_the_nearest_Si_site_A": 0.98, "Bader_charge_e": -1.73}, "emptiest_Si_site_before_it_was_emptied": {"height_A": -2.66, "neighbours_A": {"Ni": [2.26, 2.32, 2.32, 2.42], "Si": [2.48, 2.59, 2.67, 2.74, 2.74, 2.74]}, "next_atom_beyond_those_A": 3.74, "Voronoi_volume_A3": 13.6}, "nearest_atom_to_that_site_now_A": 2.24, "C_to_that_A": 5.3, "over_the_lowest_form_eV": {"r²SCAN": 0.62}}, {"form": "D", "C": {"height_A": -0.76, "neighbours_A": {"Si": [2.0, 2.04], "Ni": [2.02, 2.09], "Ti": [2.08, 2.36]}, "next_atom_beyond_those_A": 2.86, "Voronoi_volume_A3": 9.9, "from_the_nearest_Si_site_A": 1.14, "Bader_charge_e": -1.9}, "emptiest_Si_site_before_it_was_emptied": {"height_A": -2.66, "neighbours_A": {"Ni": [2.26, 2.32, 2.32, 2.42], "Si": [2.48, 2.59, 2.67, 2.74, 2.74, 2.74]}, "next_atom_beyond_those_A": 3.74, "Voronoi_volume_A3": 13.6}, "nearest_atom_to_that_site_now_A": 2.25, "C_to_that_A": 4.39, "host_atoms_well_off_their_sites": 1, "over_the_lowest_form_eV": {"r²SCAN": 0.84}}, {"form": "E", "C": {"height_A": -0.49, "neighbours_A": {"Ni": [2.0, 2.3], "Si": [2.06], "Ti": [2.13, 2.14, 2.26]}, "next_atom_beyond_those_A": 2.87, "Voronoi_volume_A3": 10.7, "from_the_nearest_Si_site_A": 1.06, "Bader_charge_e": -1.67}, "emptiest_Si_site_before_it_was_emptied": {"height_A": -1.06, "neighbours_A": {"Ni": [2.3, 2.31, 2.32], "Ti": [2.52, 2.64], "Si": [2.6, 2.67, 2.74]}, "next_atom_beyond_those_A": 3.11, "Voronoi_volume_A3": 14.0}, "nearest_atom_to_that_site_now_A": 1.98, "C_to_that_A": 5.02, "host_atoms_well_off_their_sites": 1, "over_the_lowest_form_eV": {"r²SCAN": 0.96}}, {"form": "F", "C": {"height_A": -0.49, "neighbours_A": {"Si": [1.91, 2.04], "Ni": [2.04], "Ti": [2.13, 2.16, 2.28]}, "next_atom_beyond_those_A": 3.07, "Voronoi_volume_A3": 9.9, "from_the_nearest_Si_site_A": 0.85, "Bader_charge_e": -2.13}, "emptiest_Si_site_before_it_was_emptied": {"height_A": -2.66, "neighbours_A": {"Ni": [2.26, 2.32, 2.32, 2.42], "Si": [2.48, 2.59, 2.67, 2.74, 2.74, 2.74]}, "next_atom_beyond_those_A": 3.74, "Voronoi_volume_A3": 13.6}, "nearest_atom_to_that_site_now_A": 2.29, "C_to_that_A": 5.38, "host_atoms_well_off_their_sites": 2, "over_the_lowest_form_eV": {"r²SCAN": 0.98}}], "main_hops": [{"hop": 1, "between_forms": ["D", "C"], "atoms_that_move_A": [["C", 1.84], ["Si", 1.47]], "C_at_the_top": {"height_A": -0.41, "neighbours_A": {"Si": [1.9], "Ni": [1.92], "Ti": [1.97, 2.08]}, "next_atom_beyond_those_A": 2.61, "Voronoi_volume_A3": 10.6, "Bader_charge_e": -1.86}, "top_over_its_two_ends_eV": {"r²SCAN": [0.53, 0.75]}, "top_over_the_lowest_form_eV": {"r²SCAN": 1.38}}, {"hop": 2, "between_forms": ["one that isn't listed", "one that isn't listed"], "atoms_that_move_A": [["Si", 1.94]], "Si_at_the_top": {"height_A": -3.22, "neighbours_A": {"Ni": [2.2, 2.32], "Si": [2.49, 2.54]}, "next_atom_beyond_those_A": 2.81, "Voronoi_volume_A3": 17.8, "Bader_charge_e": 0.34}, "top_over_the_lowest_form_eV": {"r²SCAN": 1.46}}, {"hop": 3, "between_forms": ["one that isn't listed", "one that isn't listed"], "atoms_that_move_A": [["Si", 2.41]], "Si_at_the_top": {"height_A": -3.11, "neighbours_A": {"Ni": [2.21, 2.28]}, "next_atom_beyond_those_A": 2.7, "Voronoi_volume_A3": 18.9, "Bader_charge_e": 0.45}, "top_over_the_lowest_form_eV": {"r²SCAN": 1.52}}, {"hop": 4, "between_forms": ["F", "E"], "atoms_that_move_A": [["Si", 2.46]], "Si_at_the_top": {"height_A": -1.77, "neighbours_A": {"Ni": [2.14, 2.19, 2.37], "Si": [2.4, 2.49]}, "next_atom_beyond_those_A": 3.05, "Voronoi_volume_A3": 15.3, "Bader_charge_e": 0.43}, "top_over_its_two_ends_eV": {"r²SCAN": [0.58, 0.59]}, "top_over_the_lowest_form_eV": {"r²SCAN": 1.56}}], "lowest_route_along_[-101]": {"hops_in_a_repeat": 33, "repeat_A": {"[-101]": 1.91, "[1-21]": 9.89}, "highest_hop": 4, "migration_barrier_eV": {"r²SCAN": 1.56, "PBEsol": 1.58, "RPBE": 1.43}}, "lowest_route_along_[1-21]": {"hops_in_a_repeat": 33, "repeat_A": {"[-101]": 1.91, "[1-21]": 9.89}, "highest_hop": 4, "migration_barrier_eV": {"r²SCAN": 1.56, "PBEsol": 1.58, "RPBE": 1.43}}}], "result": {"in the perfect crystal": {"migration_barrier_eV": {"r²SCAN": 1.43, "PBEsol": 1.55, "RPBE": 1.28}}, "along [-101]": {"migration_barrier_eV": {"r²SCAN": 1.56, "PBEsol": 1.58, "RPBE": 1.43}}, "along [1-21]": {"migration_barrier_eV": {"r²SCAN": 1.56, "PBEsol": 1.58, "RPBE": 1.43}}, "segregation_energy_eV_negative_if_bound": {"r²SCAN": -1.19, "PBEsol": -1.19, "RPBE": -1.27}, "easiest_top_over_the_lowest_state_in_the_perfect_crystal_eV": {"r²SCAN": 0.37, "PBEsol": 0.38, "RPBE": 0.16}, "easiest_direction_less_the_perfect_crystal_eV": {"r²SCAN": 0.13, "RPBE": 0.15}, "with_the_segregation_energy_counted": {"about": "That difference plus the segregation energy is the change in the activation energy of the flux that this defect carries, while it's dilute and in equilibrium with the perfect crystal. A strongly bound one soon fills its sites, and then gains less. Another defect may carry more.", "easiest_direction_less_the_perfect_crystal_eV": {"r²SCAN": -1.06, "RPBE": -1.12}}, "log10_rates": {"about": "The common logarithm of (kT/h) exp(−E/kT), per second, with that migration barrier as E. The prefactor is assumed, and entropies and correlation are left out, so it may be off by a few powers of ten. It's for a defect that is already there.", "at_100_C": {"easiest direction": {"r²SCAN": -8.2, "PBEsol": -8.4, "RPBE": -6.4, "spread": 2.0}, "perfect crystal": {"r²SCAN": -6.4, "PBEsol": -8.0, "RPBE": -4.4, "spread": 3.6}}, "at_400_C": {"easiest direction": {"r²SCAN": 1.5, "PBEsol": 1.3, "RPBE": 2.4, "spread": 1.1}, "perfect crystal": {"r²SCAN": 2.4, "PBEsol": 1.5, "RPBE": 3.6, "spread": 2.1}}}}, "structures": {"of": "C in place of Si, with one Si vacancy, at the interface, relaxed in r²SCAN", "cell_A": [[9.52, 3.2978, 0.0], [-7.616, 6.5957, 0.0], [0.0, 0.0, 25.4852]], "interface_at_z_A": 12.74, "symbols": "Ni Ni Ni Ni Ni Ni Ni N N N N N N N N N N N N Ti Ti Ti Ti Ti Ti Ti Ti Ti Ti Ti Ti Si Si Si Si Si Si Si Si Si Si Si Si Si Si Ni Ni Ni Ni Ni Ni Ni Ni Ni Ni Ni Ni Ni Ni Ni Ni Ni Ni Ni Ni Ni Ni Ni Ni Ni Ni Ni Ni Ti Ti Ti Ti Ti Ti Ti Ti Ti Ti Ti Ti N N N N N N N N N N N N Ti Ti Ti Ti Ti Ti Ti Ti Ti Ti Ti Ti N N N N N N N N N N N N Ti Ti Ti Ti Ti Ti Ti Ti Ti Ti Ti Ti Si Si Si Si Si Si Si Si Si Si Si Si Si Si Si Si Si Si Si Si Si Si Si Si Si Si Si Si Si Si Si Si Si Si Si Si Si Si Si Si Si Si Si Si Si Si Si Si Si Si Si Si Si Si C", "lowest_form_A": [[-0.62, 7.78, 24.16], [5.04, 4.51, 23.9], [3.16, 7.72, 24.16], [-0.69, 1.12, 23.9], [-2.49, 4.45, 23.9], [3.16, 1.16, 23.7], [1.22, 4.47, 24.16], [-0.64, 4.45, 20.0], [3.16, 1.16, 19.83], [2.24, 3.92, 19.96], [1.26, 6.66, 20.04], [-1.6, 7.17, 19.96], [5.09, 3.35, 19.92], [4.12, 6.12, 20.0], [7.91, 2.81, 20.0], [-2.55, 2.26, 19.97], [-3.52, 4.99, 19.92], [-6.39, 5.58, 19.96], [0.3, 1.74, 19.92], [-0.97, 2.77, 21.22], [-4.78, 6.15, 20.97], [1.93, 2.24, 20.97], [0.98, 4.98, 21.21], [-1.94, 5.49, 21.11], [4.71, 1.68, 20.97], [3.86, 4.47, 21.11], [-0.06, 7.73, 21.21], [6.62, 3.93, 21.22], [-3.79, 3.37, 21.22], [2.85, 7.26, 21.21], [-0.06, 0.11, 21.11], [1.29, 8.69, 23.22], [-2.55, 2.26, 23.27], [-4.46, 5.4, 23.24], [1.12, 2.34, 23.24], [-0.52, 5.67, 23.22], [5.2, 2.33, 23.24], [3.0, 5.61, 23.22], [6.96, 3.38, 24.75], [5.09, 6.66, 24.75], [-6.36, 6.67, 24.65], [-0.66, 3.34, 24.75], [-2.57, 6.65, 24.65], [3.17, 3.35, 24.65], [1.26, 6.66, 24.87], [1.22, 6.63, 1.73], [6.93, 3.37, 1.62], [5.07, 6.63, 1.61], [-6.39, 6.67, 1.58], [-0.7, 3.32, 1.62], [-2.62, 6.62, 1.58], [3.17, 3.31, 1.58], [3.12, 5.5, 4.72], [1.19, 8.81, 4.76], [-2.61, 2.22, 4.78], [-4.55, 5.51, 4.72], [1.21, 2.24, 4.75], [-0.74, 5.51, 4.74], [5.03, 2.2, 4.75], [4.96, 4.43, 7.86], [3.04, 7.67, 7.88], [-0.71, 1.06, 7.82], [-2.67, 4.43, 7.82], [3.1, 1.1, 7.83], [1.16, 4.43, 7.85], [-0.75, 7.66, 7.95], [6.96, 3.22, 10.96], [4.99, 7.05, 11.2], [-6.44, 6.54, 11.05], [-0.84, 3.22, 10.7], [-2.68, 6.34, 11.31], [2.83, 3.36, 11.28], [1.15, 6.53, 11.06], [-4.72, 6.08, 13.62], [-0.93, 2.83, 13.7], [-1.97, 5.54, 13.81], [4.74, 1.74, 13.71], [1.94, 2.27, 13.86], [0.99, 5.05, 13.72], [0.01, 7.73, 13.69], [3.79, 4.47, 13.86], [2.82, 7.21, 13.7], [0.04, 0.09, 13.76], [6.64, 3.92, 13.76], [-3.82, 3.39, 13.75], [-3.2, 6.67, 14.92], [0.63, 3.4, 14.93], [-0.3, 6.11, 14.93], [6.35, 2.25, 14.89], [3.52, 2.8, 14.97], [2.53, 5.6, 14.98], [1.56, 8.31, 14.93], [5.4, 5.01, 14.96], [-5.11, 4.46, 14.92], [1.6, 0.61, 14.92], [-1.27, 1.19, 14.9], [-2.23, 3.9, 14.95], [-3.51, 5.01, 16.17], [0.29, 1.72, 16.16], [-0.63, 4.46, 16.16], [-1.58, 7.22, 16.15], [3.17, 1.15, 16.15], [2.21, 3.92, 16.19], [1.26, 6.67, 16.18], [5.08, 3.35, 16.18], [4.12, 6.12, 16.19], [-6.36, 5.57, 16.14], [7.92, 2.82, 16.14], [-2.54, 2.26, 16.18], [-1.9, 5.55, 17.43], [1.89, 2.27, 17.43], [0.95, 5.02, 17.46], [-0.01, 7.76, 17.44], [4.77, 1.7, 17.42], [3.81, 4.48, 17.45], [2.84, 7.22, 17.45], [6.66, 3.91, 17.45], [-3.81, 3.36, 17.45], [-4.78, 6.1, 17.42], [-0.03, 0.06, 17.43], [-0.96, 2.82, 17.45], [-2.23, 3.91, 18.74], [1.56, 0.61, 18.67], [0.61, 3.38, 18.73], [-0.32, 6.11, 18.76], [-3.17, 6.65, 18.67], [3.48, 2.82, 18.67], [2.52, 5.57, 18.76], [6.37, 2.26, 18.72], [5.38, 5.01, 18.74], [-5.1, 4.44, 18.72], [1.57, 8.3, 18.75], [-1.28, 1.16, 18.73], [3.12, 7.73, 0.92], [-0.68, 1.14, 0.77], [-2.57, 4.44, 0.77], [3.13, 1.14, 0.67], [1.23, 4.44, 0.92], [-0.67, 7.73, 0.92], [5.04, 4.44, 0.77], [1.22, 8.85, 2.42], [-2.58, 2.24, 2.44], [-4.51, 5.54, 2.39], [1.24, 2.25, 2.4], [-0.71, 5.52, 2.4], [5.04, 2.22, 2.4], [3.15, 5.52, 2.39], [5.02, 6.61, 3.96], [-6.42, 6.64, 3.95], [-0.71, 3.31, 3.97], [-2.64, 6.61, 3.95], [3.13, 3.3, 3.95], [1.19, 6.61, 4.02], [6.91, 3.33, 3.97], [3.09, 7.69, 5.56], [-0.7, 1.12, 5.53], [-2.65, 4.42, 5.53], [3.11, 1.11, 5.55], [1.2, 4.43, 5.54], [-0.71, 7.7, 5.59], [5.0, 4.4, 5.57], [-2.65, 2.18, 7.12], [-4.57, 5.5, 7.11], [1.22, 2.2, 7.13], [-0.76, 5.51, 7.1], [4.98, 2.22, 7.15], [3.08, 5.48, 7.11], [1.15, 8.78, 7.14], [4.96, 6.58, 8.81], [-6.36, 6.62, 8.73], [-0.75, 3.28, 8.48], [-2.74, 6.63, 8.87], [3.12, 3.26, 8.87], [1.15, 6.59, 8.73], [6.81, 3.3, 8.7], [-0.72, 0.99, 10.12], [-2.67, 4.39, 10.12], [3.1, 1.15, 11.59], [1.13, 4.36, 10.17], [-0.88, 7.62, 10.36], [3.04, 7.7, 10.21], [-2.63, 2.18, 11.66], [0.81, 2.13, 11.7], [-0.67, 5.29, 11.67], [4.99, 3.65, 11.74], [3.21, 5.59, 11.68], [1.22, 8.75, 11.65], [-3.43, 4.88, 12.39]], "top_of_the_easiest_route_A": [[-0.62, 7.78, 24.16], [5.04, 4.51, 23.9], [3.16, 7.72, 24.16], [-0.69, 1.12, 23.9], [-2.49, 4.45, 23.9], [3.16, 1.16, 23.7], [1.22, 4.47, 24.16], [-0.64, 4.45, 20.0], [3.16, 1.16, 19.83], [2.24, 3.92, 19.96], [1.26, 6.66, 20.04], [-1.6, 7.17, 19.96], [5.09, 3.35, 19.92], [4.12, 6.12, 20.0], [7.91, 2.81, 20.0], [-2.55, 2.26, 19.97], [-3.52, 4.99, 19.92], [-6.39, 5.58, 19.96], [0.3, 1.74, 19.92], [-0.97, 2.77, 21.22], [-4.78, 6.15, 20.97], [1.93, 2.24, 20.97], [0.98, 4.98, 21.21], [-1.94, 5.49, 21.11], [4.71, 1.68, 20.97], [3.86, 4.47, 21.11], [-0.06, 7.73, 21.21], [6.62, 3.93, 21.22], [-3.79, 3.37, 21.22], [2.85, 7.26, 21.21], [-0.06, 0.11, 21.11], [1.29, 8.69, 23.22], [-2.55, 2.26, 23.27], [-4.46, 5.4, 23.24], [1.12, 2.34, 23.24], [-0.52, 5.67, 23.22], [5.2, 2.33, 23.24], [3.0, 5.61, 23.22], [6.96, 3.38, 24.75], [5.09, 6.66, 24.75], [-6.36, 6.67, 24.65], [-0.66, 3.34, 24.75], [-2.57, 6.65, 24.65], [3.17, 3.35, 24.65], [1.26, 6.66, 24.87], [1.28, 6.75, 1.74], [6.98, 3.49, 1.63], [5.12, 6.74, 1.61], [-6.33, 6.78, 1.59], [-0.64, 3.42, 1.62], [-2.56, 6.74, 1.58], [3.22, 3.41, 1.57], [3.23, 5.71, 4.72], [1.3, 9.05, 4.75], [-2.5, 2.48, 4.8], [-4.42, 5.74, 4.72], [1.33, 2.46, 4.75], [-0.62, 5.72, 4.75], [5.15, 2.44, 4.76], [5.16, 4.77, 7.85], [3.24, 8.03, 7.79], [-0.55, 1.44, 7.79], [-2.48, 4.79, 7.94], [3.29, 1.43, 7.81], [1.33, 4.75, 7.85], [-0.56, 7.96, 7.92], [6.98, 3.68, 10.8], [5.15, 7.13, 11.09], [-6.21, 7.18, 11.18], [-0.67, 3.7, 10.89], [-2.39, 7.0, 11.38], [3.26, 3.79, 10.89], [1.38, 6.92, 11.16], [-4.77, 6.04, 13.55], [-0.92, 2.78, 13.72], [-1.98, 5.52, 13.75], [4.74, 1.66, 13.89], [1.9, 2.17, 13.89], [0.93, 4.96, 13.69], [-0.07, 7.66, 13.66], [3.78, 4.39, 13.79], [2.78, 7.14, 13.82], [-0.01, -0.01, 13.65], [6.65, 3.89, 13.74], [-3.84, 3.38, 13.72], [-3.22, 6.59, 14.95], [0.62, 3.34, 14.97], [-0.32, 6.08, 14.95], [6.35, 2.23, 14.93], [3.47, 2.76, 14.99], [2.51, 5.5, 14.97], [1.53, 8.28, 14.9], [5.37, 4.98, 14.9], [-5.12, 4.44, 14.9], [1.53, 0.53, 14.91], [-1.28, 1.14, 14.88], [-2.24, 3.86, 14.91], [-3.52, 4.98, 16.15], [0.26, 1.68, 16.16], [-0.66, 4.43, 16.16], [-1.59, 7.18, 16.18], [3.14, 1.11, 16.17], [2.2, 3.89, 16.18], [1.25, 6.63, 16.18], [5.06, 3.34, 16.18], [4.11, 6.07, 16.17], [-6.37, 5.53, 16.13], [7.91, 2.78, 16.13], [-2.56, 2.23, 16.15], [-1.91, 5.52, 17.43], [1.87, 2.24, 17.43], [0.94, 5.0, 17.45], [-0.01, 7.74, 17.44], [4.75, 1.69, 17.43], [3.8, 4.46, 17.45], [2.83, 7.19, 17.45], [6.65, 3.9, 17.45], [-3.82, 3.34, 17.44], [-4.79, 6.06, 17.42], [-0.04, 0.03, 17.43], [-0.98, 2.79, 17.44], [-2.23, 3.9, 18.73], [1.56, 0.59, 18.67], [0.6, 3.37, 18.72], [-0.32, 6.1, 18.76], [-3.18, 6.64, 18.67], [3.48, 2.81, 18.67], [2.52, 5.56, 18.76], [6.36, 2.25, 18.72], [5.38, 5.0, 18.74], [-5.11, 4.43, 18.72], [1.56, 8.29, 18.75], [-1.29, 1.15, 18.73], [3.17, 7.83, 0.92], [-0.63, 1.22, 0.77], [-2.52, 4.53, 0.78], [3.18, 1.22, 0.67], [1.28, 4.54, 0.92], [-0.61, 7.84, 0.92], [5.08, 4.54, 0.77], [1.28, 8.98, 2.41], [-2.52, 2.38, 2.45], [-4.44, 5.66, 2.38], [1.3, 2.37, 2.4], [-0.65, 5.64, 2.41], [5.1, 2.35, 2.4], [3.21, 5.64, 2.39], [5.12, 6.83, 3.96], [-6.31, 6.84, 3.96], [-0.6, 3.52, 3.97], [-2.52, 6.82, 3.95], [3.24, 3.5, 3.94], [1.3, 6.83, 4.04], [7.02, 3.56, 3.99], [3.21, 7.94, 5.52], [-0.58, 1.37, 5.53], [-2.52, 4.69, 5.61], [3.23, 1.35, 5.54], [1.31, 4.66, 5.55], [-0.58, 7.93, 5.59], [5.13, 4.65, 5.55], [-2.47, 2.57, 7.17], [-4.4, 5.85, 7.14], [1.36, 2.49, 7.16], [-0.59, 5.81, 7.13], [5.18, 2.52, 7.14], [3.24, 5.82, 7.11], [1.35, 9.12, 7.17], [5.09, 7.05, 8.75], [-6.23, 6.95, 8.84], [-0.57, 3.6, 8.63], [-2.54, 7.0, 8.91], [3.25, 3.6, 8.63], [1.43, 7.02, 8.8], [7.1, 3.62, 8.59], [1.25, 2.89, 11.64], [-2.52, 4.9, 10.36], [3.28, 1.55, 11.7], [1.33, 4.82, 10.14], [-0.52, 8.07, 10.31], [5.13, 4.91, 10.14], [3.06, 8.37, 11.57], [-2.56, 2.5, 11.69], [-0.49, 5.85, 11.68], [5.22, 2.88, 11.77], [3.37, 5.86, 11.72], [1.32, 11.24, 10.98], [-3.39, 5.09, 12.25]]}, "notes_on_the_results": {"doubts": ["For C in place of Si, with one Si vacancy, at the interface: at its highest point in either direction the two sides have sheared by 0.4 Å, which one defect couldn't do to a wide interface, so that barrier may depend on the cell's width.", "For C in place of Si, with one Si vacancy, in the perfect crystal: its lowest form has an atom on another element's site, and might come apart. Such forms weren't sought systematically, so other cells may have one that was missed. In r²SCAN, at the relaxations' settings, it lies 0.67 eV under the lowest relaxed form with none, from which its barriers would be that much lower.", "For C in place of Si, with one Si vacancy, in the perfect crystal: its route in any direction passes a form with an atom on another element's site, and such routes weren't sought systematically."]}, "run_times": ["search for forms and paths on the learned potential PET-MAD (188 atoms): 15,252 s on 16 vCPUs (AMD EPYC).", "r²SCAN relaxations of forms, paths and saddles in the DFT code, 26 runs (188 atoms): 15 to 212 s each on one H100.", "force constants on the learned potential PET-MAD, from which DFT's optimiser starts, 19 runs (188 atoms): 56 to 464 s each on 8 vCPUs (AMD EPYC, Intel Xeon).", "search for forms and paths on the learned potential PET-MAD, 26 runs (95 to 188 atoms): 4 to 2,642 s each on 8 vCPUs (AMD EPYC, Intel Xeon).", "r²SCAN single point, with a search for lower electronic states, in the DFT code, 10 runs (188 atoms): 63 to 74 s each on one H100.", "PBEsol stresses of the perfect crystal, for its lattice, in the DFT code (3 atoms): 6 s on 16 vCPUs (AMD EPYC).", "PBEsol single point, with a search for lower electronic states, in the DFT code, 4 runs (188 atoms): 28 to 30 s each on one H100.", "RPBE stresses of the perfect crystal, for its lattice, in the DFT code (3 atoms): 6 s on 16 vCPUs (AMD EPYC).", "RPBE single point, with a search for lower electronic states, in the DFT code, 4 runs (188 atoms): 33 to 51 s each on one H100.", "r²SCAN single point, with a search for lower electronic states, in the DFT code (189 atoms): 58 s on one H200.", "PBEsol single point, with a search for lower electronic states, in the DFT code (189 atoms): 30 s on one H200.", "RPBE single point, with a search for lower electronic states, in the DFT code (189 atoms): 34 s on one H200.", "r²SCAN relaxations of forms, paths and saddles in the DFT code, 30 runs (95 atoms): 102 to 1,765 s each on 8 vCPUs (AMD EPYC 9755).", "r²SCAN single point, with a search for lower electronic states, in the DFT code, 6 runs (95 to 96 atoms): 501 to 922 s each on 8 vCPUs (AMD EPYC, AMD EPYC 9755).", "PBEsol single point, with a search for lower electronic states, in the DFT code, 4 runs (95 to 96 atoms): 255 to 482 s each on 8 vCPUs (AMD EPYC, AMD EPYC 9755).", "RPBE single point, with a search for lower electronic states, in the DFT code, 4 runs (95 to 96 atoms): 290 to 399 s each on 8 vCPUs (AMD EPYC, AMD EPYC 9755)."]}